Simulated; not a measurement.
{"formula": "CrMoSe2S2", "space_group": "P-6m2", "property": "effective masses", "method": {"name": "r²SCAN+rVV10 without spin–orbit coupling or phonons, as the bare bands' conductivity masses, averaged over each edge's carriers at 300 K", "program": "The DFT code and BoltzTraP2 26.3.1", "known_error": "We have no test on magnets, whose masses depend strongly on the functional."}, "notes": ["A carrier's mass is the harmonic mean over directions.", "The distance to the next band is the least at one k-point, among the states within 0.1 eV of the edge.", "The masses are averaged over magnetic domains.", "The moments are held in their order, which a real crystal may have lost at 300 K. Another order, even of nearly the same energy, can halve or double a heavy mass.", "The magnetic cell is 4 times as large as the crystal's primitive cell. That folds the bands, so the next band can be the same one, brought from another wavevector.", "The remaining notes are on the crystal's structure and ground state.", "r²SCAN+rVV10 can choose the wrong magnetic order, or give one to a crystal that really has none."], "caution": "Some of these results are doubtful; see the notes after them.", "values": {"electron_mass_mₑ": 1.6, "electron_masses_by_direction_mₑ": {"in the ab plane": 1.1, "along c": 11}, "electron_density_of_states_mass_mₑ": 3.7, "effective_density_of_conduction_states_at_300_K_per_cm3": 1.8e+20, "distance_to_the_next_conduction_band_of_its_spin_eV": 0.0, "hole_mass_mₑ": 0.93, "hole_masses_by_direction_mₑ": {"in the ab plane": 1.1, "along c": 0.71}, "hole_density_of_states_mass_mₑ": 0.95, "effective_density_of_valence_states_at_300_K_per_cm3": 2.3e+19, "distance_to_the_next_valence_band_of_its_spin_eV": 0.16}, "structure": {"cell": {"a": 3.221, "c": 12.692}, "sites": [["Cr", "1a", 0, 0, 0], ["Mo", "1d", "1/3", "2/3", 0.5], ["Se", "2h", "1/3", "2/3", 0.1254], ["S", "2g", 0, 0, 0.3786]], "relaxed_in": "r²SCAN+rVV10", "starting_structure": "a calculated one, made by putting other elements into a structure from the Materials Project or the Crystallography Open Database and relaxing it with the learned potential PET-OMat"}, "ground_state": {"method": "r²SCAN+rVV10", "program": "dft", "energy_above_hull_meV_per_atom": 89, "magnetic_order": "antiferromagnetic"}, "notes_on_the_results": {"notes": ["The real crystal may be a metal, without these band edges.", "The remaining notes are on the crystal's structure and ground state.", "The crystal's relaxation moved far from the starting structure.", "The crystal's relaxation began in space group Amm2 with 6 atoms in the primitive cell, and ended within 0.03 Å of the higher symmetry of space group P-6m2.", "Calculated moments can open a gap as narrow as this crystal's in one that is really a metal, as r²SCAN's do in TaSe₂, though a real gap may also be wider."]}, "run_times": {"this_property": ["r²SCAN+rVV10 single point with band energies, 7 runs (24 atoms, 80 k-points, spin-polarised): from 36 s (bands at 1 k-point) to 4.1 min (bands at 320 k-points) on 16 vCPUs (AMD EPYC), summing to 16 min.", "BoltzTraP2, band interpolation and Boltzmann transport (24 atoms, 10 bands, 694 irreducible k-points): 12 s on 4 vCPUs (Intel Xeon).", "Together these used 4.2 vCPU-hours."]}}